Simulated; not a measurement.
{"formula": "Sr2ZnP2", "space_group": "Cmc2_1", "property": "point defect", "of": {"defect": "Zn on Sr's site", "site": ["Sr", "4a", 0, 0.0348, 0]}, "method": {"name": "HSE06 supercell at one k-point, with the atoms held where r²SCAN+rVV10 left them after a search in PBEsol, and corrected for its size", "program": "VASP 6.6.1, with our DFT code for the band gap and the permittivities, and pydefect 0.10.1 for the correction"}, "notes": ["Charges from +2 to −2 were calculated, in a supercell of 50 atoms whose images lie 11.1 Å apart. There, at one mean-value k-point, away from Γ, VASP relaxed 18 defect structures with PBEsol, and then, with r²SCAN+rVV10, the best at each charge that the defect held. A relaxation stops, often at its first step in the second functional, once it is predicted to gain under 4 meV more in the first or 8 meV in the second, and that gain is counted. One that runs out of steps may have up to 50 meV left. The size correction (after Kumagai and Oba) uses a static permittivity of 14.3 to 18.2 by axis. Of two sites it is on the one that is lowest at a charge of 0, by 0.44 eV in PBEsol. Its other charges were started only there, and on another site its levels may differ.", "An electron that might trap itself beside it wasn't sought. Only the nearest neighbours are listed, so longer bonds may be left out.", "The remaining notes are on the crystal's structure and ground state.", "The gap in r²SCAN+rVV10 is typically 20 to 30% too narrow, by our tests."], "structure": {"cell": {"a": 4.197, "b": 16.093, "c": 7.395}, "sites": [["Sr", "4a", 0, 0.0348, 0], ["Sr", "4a", 0, 0.2064, 0.3281], ["Zn", "4a", 0, 0.4054, 0.1412], ["P", "4a", 0, 0.165, 0.7215], ["P", "4a", 0, 0.4385, 0.7982]], "relaxed_in": "r²SCAN+rVV10", "starting_structure": "a calculated one from the Alexandria database"}, "values": {"host_band_gap_eV": 1.54, "stable_charges": [0], "transition_levels": []}, "ground_state": {"method": "r²SCAN+rVV10", "program": "our DFT code", "energy_above_hull_meV_per_atom": 0, "magnetic_order": "none"}, "notes_on_the_results": {"notes": ["VASP then ran HSE06 on three of the defect's structures and on the perfect cell, with the atoms held. Those are the states that were stable in r²SCAN or might become so, and the hybrid hasn't tested any other charge. The valence-band top is the perfect cell's highest level, moved by r²SCAN's step from its k-point to the true top, and the gap of 1.5 eV is HSE06's by our DFT code.", "The defect is neutral at every Fermi level, with no level found in the gap. No positive state was found to be stable in the gap. No negative state was found to be stable in the gap (though the crossing (0/−1) lies only 0.36 eV inside the conduction band).", "Counting from the valence-band top, the study from r²SCAN+rVV10's energies, in the same gap, has no level in the gap.", "At a charge of 0, it has 3 P at 2.40 Å and 4 Zn at 3.04 to 3.24 Å, where Sr had 5 P at 2.94 to 3.07 Å and 4 Zn at 3.14 to 3.52 Å (of which 2 P are now 3.71 to 3.81 Å away), and lies 0.9 Å off the site."], "on_the_method": {"known_error": "This sort of defect wasn't checked systematically, but donors' levels deeper than 0.1 eV were 0.3 eV from measured ones on average, and anion vacancies' 0.5 eV."}}, "run_times": {"this_property": ["Our DFT code, r²SCAN single point, 2 runs (10 atoms): 15 s (160 k-points) and 18 s (48 k-points) on 4 vCPUs (AMD EPYC).", "Our DFT code, r²SCAN single point with band energies, 2 runs (10 atoms, 48 k-points): 11 s (bands at 8 k-points) and 24 s (bands at 66 k-points) on 4 vCPUs (AMD EPYC).", "Our DFT code, HSE06 single point (10 atoms, 80 k-points): 48 s on 16 vCPUs (AMD EPYC).", "Our DFT code, r²SCAN single point with band energies (10 atoms, 80 k-points, bands at 4 k-points): 19 s on 4 vCPUs (Intel Xeon).", "Our DFT code, r²SCAN DFPT Γ-point phonons, permittivity and Born charges with their ground state (10 atoms, 120 k-points, 540-point k-mesh for the density and further k-points of its own for the field's response): 68 s on 16 vCPUs (AMD EPYC).", "pydefect, finite-size charge corrections, 19 runs: 1 to 4 s each on 4 vCPUs, summing to 38 s.", "Its runs, timed or not, include those on the perfect crystal, and the semilocal search for the defect's structures."]}}